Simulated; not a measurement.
{"formula": "K3TaPo4", "space_group": "I-43m", "property": "orbital make-up of the electronic states", "method": {"name": "r²SCAN+rVV10, with Löwdin's projections of the states", "program": "our DFT code", "known_error": "In our tests on 61 crystals, our DFT code and VASP agreed within 0.05 eV on a centre and 1 point on a share nine times in ten, but another choice of orbitals often changes a share by 10 to 60% of itself, and typically moves a centre by 0.1 eV, or by 0.3 for an early metal's d and 0.7 for a metal's p."}, "notes": ["Our DFT code projects the states on free atoms' orbitals, made orthogonal by Löwdin's method, and our own script averages over energy, so counts and shares are approximate.", "A shell's centre is the mean energy of the middle 80% of its filled states, over all its element's atoms, and its marks are the means around their 10% and 90% points. Its count includes its share of the bonds, so a formally empty shell has one too.", "Energies are from the valence-band top, and states are counted down to −17 eV. A shell may have gaps between its marks, so its centre is a mean and needn't be a level. Weight in a distant band can pull a mark far out, and the centre too.", "The shares of the highest filled and the lowest empty state are means over any states that are degenerate with them. Those within 0.3 eV can differ, since a flatter band nearby can outweigh that state.", "The rest of the states lies in shells that aren't named, such as most elements' outer s, or in no orbital, as between the atoms. Most metals' empty p shells aren't projected on, so their neighbours' counts and shares take in part of that weight.", "These states are calculated without spin–orbit coupling, which would split Po 6p and Ta 5d, and could mix or swap the make-up of the band edges.", "The remaining notes are on the crystal's structure and ground state.", "One compound that might be among its lowest competing phases, Ta₂₁Po₁₃ (structure by analogy, space group P6mm, with 136 atoms in its primitive cell), went uncalculated, so the energy above the hull may be too low.", "Nearly all the compounds of Po from which the hull is built are copies of like elements' compounds, so a missing competing phase is likelier than usual.", "The ground state's two gaps alone don't show whether spin–orbit coupling has inverted the bands.", "Without spin–orbit coupling, the gap in r²SCAN+rVV10 of a compound of Pb, Bi or Po can be far wider than the real one, as it is in PbTe and Bi₂Te₃.", "With spin–orbit coupling a gap in r²SCAN+rVV10 is usually too narrow, unless the bands are inverted, so it needn't be nearer the real one than the gap without."], "values": {"filled_shells": {"K 3p": {"electrons_per_atom": 6.0, "centre_eV": -14.2, "lower_mark_eV": -14.3, "upper_mark_eV": -14.1}, "Ta 5d": {"electrons_per_atom": 3.7, "centre_eV": -1.91, "lower_mark_eV": -4.7, "upper_mark_eV": -1.1}, "Po 6p": {"electrons_per_atom": 4.7, "centre_eV": -1.59, "lower_mark_eV": -2.8, "upper_mark_eV": -0.6}}, "shares_within_0.3_eV_of_the_valence_band_top_percent": {"Po 6p": 95, "Ta 5d": 2, "the rest": 3}, "shares_within_0.3_eV_of_the_conduction_band_bottom_percent": {"Ta 5d": 68, "Po 6p": 16, "the rest": 16}, "shares_of_the_highest_filled_state_percent": {"Po 6p": 98, "the rest": 2}, "shares_of_the_lowest_empty_state_percent": {"Ta 5d": 75, "Po 6p": 7, "the rest": 18}}, "structure": {"cell": {"a": 8.615}, "sites": [["K", "6b", 0, 0.5, 0.5], ["Ta", "2a", 0, 0, 0], ["Po", "8c", 0.1819, 0.1819, 0.1819]], "relaxed_in": "r²SCAN+rVV10", "starting_structure": "a guess, made by putting other elements into another crystal's structure, with its cell estimated from like compounds, by learned potentials and a fit to DFT's volumes"}, "ground_state": {"method": "r²SCAN+rVV10", "program": "our DFT code", "energy_above_hull_meV_per_atom": 19, "magnetic_order": "none"}, "notes_on_the_results": {"notes": ["The highest energy at which K 3p holds most of the states is −14.14 eV, and the next band begins 1.55 eV above that."]}, "run_times": {"this_property": ["Our DFT code, r²SCAN+rVV10 single point with density of states (8 atoms, 4×4×4 k-mesh, 9×9×9 k-mesh for the density of states): 23 s on 16 vCPUs (Intel Xeon)."]}}